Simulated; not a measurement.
{"formula": "CsCdAlF6", "space_group": "Imma", "property": "effective masses", "method": {"name": "r²SCAN without spin–orbit coupling or phonons, as the bare bands' conductivity masses, averaged over each edge's carriers at 300 K", "program": "The DFT code and BoltzTraP2 26.3.1", "known_error": "We have no test on bands as narrow as its holes', whose masses depend strongly on the functional, and whose real carriers often hop as small polarons, while in our tests the electrons' masses of 12 semiconductors were 8% off HSE06's."}, "notes": ["A carrier's mass is the harmonic mean over directions.", "The distance to the next band is the least at one k-point, among the states within 0.1 eV of the edge.", "The remaining notes are on the crystal's structure and ground state.", "The gap of a halide in r²SCAN is typically 25 to 35% too narrow, by our tests."], "values": {"electron_mass_mₑ": 0.61, "electron_masses_by_direction_mₑ": {"along b": 0.56, "along a": 0.64, "along c": 0.65}, "electron_density_of_states_mass_mₑ": 0.6, "effective_density_of_conduction_states_at_300_K_per_cm3": 1.2e+19, "conduction_bottom_at": "Γ", "distance_to_the_next_conduction_band_eV": 2.55, "hole_mass_mₑ": 3.3, "hole_masses_by_direction_mₑ": {"along b": 1.3, "along a": 10, "along c": 27}, "hole_density_of_states_mass_mₑ": 4.8, "effective_density_of_valence_states_at_300_K_per_cm3": 2.7e+20, "valence_top_at": "Γ", "distance_to_the_next_valence_band_eV": 0.36}, "structure": {"cell": {"a": 7.248, "b": 7.657, "c": 10.259}, "sites": [["Cs", "4e", 0, 0.25, 0.6048], ["Cd", "4a", 0, 0, 0], ["Al", "4c", 0.25, 0.25, 0.25], ["F", "4e", 0, 0.25, 0.261], ["F", "4e", 0, 0.25, 0.8987], ["F", "16j", 0.2402, 0.0841, 0.1261]], "relaxed_in": "r²SCAN", "starting_structure": "a calculated one from the Alexandria database"}, "ground_state": {"method": "r²SCAN", "program": "dft", "energy_above_hull_meV_per_atom": 0, "magnetic_order": "none"}, "run_times": {"this_property": ["r²SCAN single point with band energies, 5 runs (18 atoms, 45 k-points): from 6 s (bands at 38 k-points) to 22 s (bands at 320 k-points) on 16 vCPUs (Intel Xeon), summing to 82 s.", "BoltzTraP2, band interpolation and Boltzmann transport (18 atoms, 3 bands, 489 irreducible k-points): 4 s on 4 vCPUs (AMD EPYC).", "Together these used 22 vCPU-minutes."]}}